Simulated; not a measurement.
{"formula": "Li2ZnSnSe4", "space_group": "Pc", "property": "orbital make-up of the electronic states", "method": {"name": "r²SCAN, with Löwdin's projections of the states", "program": "our DFT code", "known_error": "In our tests on 61 crystals, our DFT code and VASP agreed within 0.05 eV on a centre and 1 point on a share nine times in ten, but another choice of orbitals often changes a share by 10 to 60% of itself, and typically moves a centre by 0.1 eV, or by 0.3 for an early metal's d and 0.7 for a metal's p."}, "notes": ["Our DFT code projects the states on free atoms' orbitals, made orthogonal by Löwdin's method, and our own script averages over energy, so counts and shares are approximate.", "A shell's centre is the mean energy of the middle 80% of its filled states, over all its element's atoms, and its marks are the means around their 10% and 90% points. Its count includes its share of the bonds, so a formally empty shell has one too.", "In our tests against measurement (in arXiv:1505.05245 and arXiv:2007.11150), r²SCAN put the d states of Zn and Cd 1.6 to 3.2 eV too high.", "Energies are from the valence-band top, and states are counted down to −17 eV. A shell may have gaps between its marks, so its centre is a mean and needn't be a level. Weight in a distant band can pull a mark far out, and the centre too.", "The shares of the highest filled and the lowest empty state are means over any states that are degenerate with them. Those within 0.3 eV can differ, since a flatter band nearby can outweigh that state.", "The rest of the states lies in shells that aren't named, such as most elements' outer s, or in no orbital, as between the atoms. Most metals' empty p shells aren't projected on, so their neighbours' counts and shares take in part of that weight.", "These states are calculated without spin–orbit coupling, which would split Se 4p and Sn 5p.", "The remaining notes are on the crystal's structure and ground state.", "The gap in r²SCAN is typically 20 to 30% too narrow, by our tests."], "structure": {"cell": {"a": 6.732, "b": 7.068, "c": 10.738, "beta": 128.78}, "sites": [["Li", "2a", 0, 0.1598, 0], ["Li", "2a", 0.2534, 0.335, 0.755], ["Zn", "2a", 0.7475, 0.3249, 0.2509], ["Sn", "2a", 0.4995, 0.1729, 0.5028], ["Se", "2a", 0.1166, 0.1822, 0.4982], ["Se", "2a", 0.382, 0.3277, 0.2515], ["Se", "2a", 0.6275, 0.1673, 0.0086], ["Se", "2a", 0.8689, 0.3455, 0.7507]], "relaxed_in": "r²SCAN", "starting_structure": "a measured one from the Crystallography Open Database"}, "values": {"filled_shells": {"Zn 3d": {"electrons_per_atom": 10.0, "centre_eV": -6.0, "lower_mark_eV": -6.2, "upper_mark_eV": -5.7}, "Sn 5s": {"electrons_per_atom": 1.2, "centre_eV": -7.65, "lower_mark_eV": -12.8, "upper_mark_eV": -5.5}, "Sn 5p": {"electrons_per_atom": 2.0, "centre_eV": null, "lower_mark_eV": null, "upper_mark_eV": -1.9}, "Se 4p": {"electrons_per_atom": 4.9, "centre_eV": -1.71, "lower_mark_eV": -4.2, "upper_mark_eV": -0.5}}, "shares_within_0.3_eV_of_the_valence_band_top_percent": {"Se 4p": 96, "Zn 3d": 2, "the rest": 2}, "shares_within_0.3_eV_of_the_conduction_band_bottom_percent": {"Se 4p": 52, "Sn 5s": 30, "Sn 5p": 2, "the rest": 16}, "shares_of_the_highest_filled_state_percent": {"Se 4p": 96, "Zn 3d": 2, "the rest": 2}, "shares_of_the_lowest_empty_state_percent": {"Se 4p": 39, "Sn 5s": 21, "the rest": 39}}, "ground_state": {"method": "r²SCAN", "program": "our DFT code", "energy_above_hull_meV_per_atom": 0, "magnetic_order": "none"}, "notes_on_the_results": {"notes": ["Part of Sn 5p lies far down, among the s bands, which pull its lower mark down to −12.1 eV, and can pull its centre too, which comes out at −4.67 eV, so neither is given as a value."]}, "run_times": {"this_property": ["Our DFT code, r²SCAN single point with density of states (16 atoms, 48 k-points, 504-point k-mesh for the density of states): 1.8 min on 16 vCPUs (AMD EPYC)."]}}